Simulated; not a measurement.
{"formula": "MgMnTeO6", "space_group": "P312", "property": "phonon spectrum", "method": {"name": "harmonic phonons by finite displacements in r²SCAN+U", "program": "The DFT code for the forces and phonopy 4.13 for the interpolation, with our own scripts for the force constants and sums", "known_error": "In our tests of r²SCAN on magnetic insulators, mostly with a U, the highest optical frequency at Γ, without any longitudinal shift, was typically 1% from the measured one and at worst 35% (17 crystals), and the entropy, which lacks the spins' part, up to 22% too low (4)."}, "notes": ["The force constants are from frozen waves at 6 distinct wavevectors, on a superlattice that is at least 9 Å across. One 10.5 Å across wasn't run, since it might have passed our limits on one calculation's memory, time or number of runs.", "Its magnetic state has less symmetry than its space group, as has any distortion that comes with it, which can split modes, and where it makes two kinds of one named point, the softer is listed.", "The LO–TO splitting is from Born charges and ε∞ found by perturbation theory with PBEsol+U, on the crystal as relaxed in PBEsol+U, with a U of 3.9 eV on Mn, so the longitudinal modes and the highest frequency are less sure than the rest.", "The optical frequencies at Γ are without the shift of the longitudinal modes.", "On a superlattice under 10 Å across the displacements may be off by 5% or more, since it has few of the long waves on which they rest.", "The sums over the modes are given whether or not the crystal survives to each temperature, and leave out anharmonicity, thermal expansion and the spins' part.", "An instability between the calculated wavevectors could be missed, as could a weak one to a uniform strain.", "The Debye temperature is that of a Debye spectrum with the same mean frequency, and can lie far from the usual one, which rests on the sound waves.", "The dispersion's lines are in the reciprocal axes of the conventional cell, and run from Γ up to the wave that doubles the primitive cell. A point with * is interpolated, which is least sure for the lowest branches, and can make a real mode imaginary. At ζ = 0 the longitudinal modes have their shift for that direction. On a superlattice under 10 Å across, a low mode with * can be off by half or more, as one was in our test of HfVGe. The moments make some equivalent directions unlike. Each line is only one of those, and its indices don't say which.", "The values leave out spin–orbit coupling.", "The remaining notes are on the crystal's structure and ground state.", "In our tests on oxides, the gap in r²SCAN with a U missed measured ones by 0.5 eV on average, and was about as often too wide as too narrow.", "r²SCAN+U can choose the wrong magnetic order, or give one to a crystal that really has none."], "structure": {"cell": {"a": 4.97, "c": 4.535}, "sites": [["Mg", "1a", 0, 0, 0], ["Mn", "1d", "1/3", "2/3", 0.5], ["Te", "1f", "2/3", "1/3", 0.5], ["O", "6l", 0.0035, 0.3578, 0.7298]], "relaxed_in": "r²SCAN+U (U = 1.7 eV on Mn)", "starting_structure": "a calculated one, made by putting other elements into a structure from the Materials Project or the Crystallography Open Database and relaxing it with the learned potential PET-OMat"}, "values": {"has_imaginary_modes": false, "highest_frequency_cm-1": 734, "optical_frequencies_at_gamma_cm-1": [186, 249, 256, 256, 298, 298, 306, 347, 348, 405, 405, 412, 499, 500, 540, 540, 558, 621, 621, 637, 642, 689, 689, 701], "highest_longitudinal_frequency_at_gamma_cm-1": 731, "frequencies_at_zone_boundary_cm-1": {"A": [86, 86, 140, 211, 229, 229, 257, 257, 322, 325, 365, 365, 392, 410, 411, 512, 513, 531, 531, 584, 606, 606, 628, 698, 700, 700, 732], "M": [113, 122, 158, 200, 217, 252, 252, 280, 296, 305, 329, 350, 369, 402, 423, 500, 536, 546, 562, 592, 621, 637, 652, 677, 697, 709, 730], "L": [119, 124, 177, 200, 238, 249, 260, 261, 283, 321, 322, 332, 345, 408, 441, 514, 529, 533, 566, 588, 628, 634, 652, 669, 686, 704, 712]}, "dispersion_cm-1": {"(ζ, 0, 0)": {"ζ = 0": [0, 0, 0, 186, 249, 256, 266, 298, 300, 306, 347, 376, 405, 405, 412, 499, 534, 540, 558, 608, 621, 637, 642, 660, 689, 701, 730], "ζ = 1/4*": [65, 81, 147, 182, 238, 244, 249, 284, 297, 305, 353, 367, 381, 404, 417, 500, 541, 541, 557, 600, 625, 636, 649, 667, 693, 702, 732], "ζ = 1/2": [113, 122, 158, 200, 217, 252, 252, 280, 296, 305, 329, 350, 369, 402, 423, 500, 536, 546, 562, 592, 621, 637, 652, 677, 697, 709, 730]}, "(ζ, ζ, 0)": {"ζ = 0": [0, 0, 0, 186, 249, 256, 266, 298, 300, 306, 347, 376, 405, 405, 412, 499, 534, 540, 558, 608, 621, 637, 642, 660, 689, 701, 730], "ζ = 1/3*": [130, 160, 160, 175, 212, 246, 257, 271, 275, 331, 346, 360, 362, 378, 425, 498, 532, 541, 565, 598, 618, 650, 655, 659, 708, 712, 724], "ζ = 1/2": [113, 122, 158, 200, 217, 252, 252, 280, 296, 305, 329, 350, 369, 402, 423, 500, 536, 546, 562, 592, 621, 637, 652, 677, 697, 709, 730]}, "(0, 0, ζ)": {"ζ = 0": [0, 0, 0, 188, 256, 256, 287, 298, 298, 347, 348, 350, 405, 405, 412, 499, 500, 540, 540, 565, 621, 621, 637, 689, 689, 701, 718], "ζ = 1/4*": [57, 59, 97, 198, 245, 245, 273, 275, 303, 339, 355, 363, 401, 404, 414, 501, 514, 527, 542, 574, 608, 618, 633, 692, 698, 699, 725], "ζ = 1/2": [86, 86, 140, 211, 229, 229, 257, 257, 322, 325, 365, 365, 392, 410, 411, 512, 513, 531, 531, 584, 606, 606, 628, 698, 700, 700, 732]}}, "density_of_states": {"bin_width_cm-1": 40, "percent_of_modes": [0, 1, 4, 4, 6, 5, 10, 7, 7, 5, 6, 0, 4, 10, 5, 7, 7, 9, 2]}, "mean_frequency_cm-1": 425, "mean_frequency_by_element_cm-1": {"Mg": 258, "Mn": 358, "Te": 256, "O": 493}, "debye_temperature_of_the_mean_frequency_K": 816, "widest_gap_cm-1": 53, "branch_groups": [{"branches": 15, "range_cm-1": [0, 445], "kinetic_energy_percent": {"O": 48, "Mg": 20, "Te": 17, "Mn": 15}}, {"branches": 12, "range_cm-1": [498, 734], "kinetic_energy_percent": {"O": 89}}], "zero_point_energy_meV_per_atom": 79.1, "vibrational_free_energy_meV_per_atom": {"50 K": 79, "100 K": 78, "200 K": 73, "298 K": 61, "600 K": -10, "1000 K": -156}, "vibrational_entropy_J_per_K_mol_atoms": {"50 K": 0.5, "100 K": 2.6, "200 K": 8.7, "298 K": 14.8, "600 K": 29.0, "1000 K": 41.0}, "isochoric_heat_capacity_J_per_K_mol_atoms": {"50 K": 1.4, "100 K": 5.3, "200 K": 12.8, "298 K": 17.5, "600 K": 22.6, "1000 K": 24.0}, "isochoric_specific_heat_at_298_K_J_per_g_K": 0.519, "mean_on_site_force_constant_N_per_m": {"Mg": 102, "Mn": 513, "Te": 751, "O": 257}, "rms_displacement_along_one_axis_at_298_K_Å": {"Mg": 0.079, "Mn": 0.057, "Te": 0.054, "O": 0.071}, "rms_displacement_along_one_axis_at_0_K_Å": {"Mg": 0.054, "Mn": 0.034, "Te": 0.028, "O": 0.051}, "rms_displacement_by_axis_at_298_K_Å": {"Mg": {"c": 0.077, "perpendicular to c": 0.08}, "Mn": {"c": 0.066, "perpendicular to c": 0.053}, "Te": {"c": 0.061, "perpendicular to c": 0.051}, "O": {"c": 0.074, "perpendicular to c": 0.07}}}, "ground_state": {"method": "r²SCAN+U", "program": "dft", "energy_above_hull_meV_per_atom": 0, "magnetic_order": "antiferromagnetic"}, "notes_on_the_results": {"notes": ["The zone's boundary is listed only where a wave doubles the cell. The softest mode there has 49% of its kinetic energy on Te, 31% on O and 20% on Mn, and moves the atoms mostly perpendicular to c.", "The forces are those of its calculated antiferromagnetic order at 0 K."]}, "run_times": {"this_property": ["r²SCAN+U single point, 128 runs (spin-polarised): from 15 s (18 atoms, 96 k-points) to 42 s (36 atoms, 48 k-points) on 16 vCPUs, summing to 58 min.", "PBEsol+U single point (18 atoms, 45 k-points, spin-polarised): 11 s on 4 vCPUs (AMD EPYC).", "PBEsol+U single point (18 atoms, 196 k-points, spin-polarised): 15 s on 16 vCPUs (AMD EPYC).", "PBEsol+U relaxation (18 atoms, 45 k-points, spin-polarised, 6 steps): 8 s on 16 vCPUs (AMD EPYC).", "PBEsol+U single point with band energies, 3 runs (18 atoms, 196 k-points, spin-polarised): from 17 s (bands at 41 k-points) to 23 s (bands at 107 k-points) on 16 vCPUs (AMD EPYC), summing to 59 s.", "PBEsol+U DFPT permittivity and Born charges with their ground state (18 atoms, 90 k-points, further k-points of its own for the field's response, spin-polarised): 41 s on 16 vCPUs (AMD EPYC).", "phonopy, phonon spectrum and thermal properties from given force constants (9 atoms): 5 s on 4 vCPUs (AMD EPYC).", "phonopy, phonon density of states from given force constants (9 atoms): 3 s on 4 vCPUs (AMD EPYC).", "phonopy, phonon dispersion from given force constants (9 atoms): 1 s on 4 vCPUs (AMD EPYC).", "Together these used 16 vCPU-hours."]}}